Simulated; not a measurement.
{"material": "amorphous SiO₂/largely crystalline HfO₂ with an oxide layer of 75% Nb and 25% Ca", "family": "dipole layers between amorphous silica and largely crystalline hafnia", "design": {"dopant": "Ca", "codopant": "Nb", "share": 75}, "added_cations_1e14_per_cm2": {"Ca": 1.81, "Nb": 5.44}, "method": "Learned potentials made this structure. NEP89 quenched the two films, and PET-MAD relaxed them, and then, with every mass set to 25 u, melted the middle of the stack at 5000 K, held it at 3200 K for 4.5 ps, cooled it to 1400 K in 9 ps and then to 100 K, and relaxed it. r²SCAN at 500 eV (PAW, Γ point, dipole correction) then relaxed it for up to 12 steps, towards 0.12 eV/Å. Atoms tagged 0 stayed where the potentials put them, and those tagged 2 moved as one body. The undoped stacks' and crystalline oxides' values were calculated beforehand in the DFT code, with the same PAW files. A threshold shift is the vacuum step of a blank, which is the same stack with a layer of HfO₂, less this stack's.", "check_against_measurements": "This method missed its check: for six elements, differences between mean shifts were 0.32 V off, where 0.25 was allowed and predicting no change gives 0.44. That supports a large change's direction, and not its size. The other quantities are unchecked. No measured shift was compared for Ca. No measured shift was compared for Nb.", "limits": "There is no silicon channel, gate metal or fixed charge, and the layer was put at the interface by hand. The potentials have no explicit long-range electrostatics. PET-MAD's energies favour large dipoles more than r²SCAN's do, so it probably exaggerates differences between layers. The slab's free faces can set its gap. The melt's height is fixed by an assumed volume for each oxide, which the added thickness mostly repeats.", "note": "This is one small glass. Its step scatters from glass to glass by 0.6 to 1.2 V, depending on the layer, so only the mean of many is a prediction. A state's shares are as the DFT code divides it among the atoms, and another division would give other shares.", "zero_of_the_shifts": "The blank only adds HfO₂ to HfO₂, which should shift nothing, yet its vacuum step lies 0.26 ± 0.05 V from that of the stack with no layer, for an unknown cause. So the zero of these shifts is unsure by about that much, and those from the blank were mostly more negative than the measured ones.", "threshold_shift_of_all_cells_V": {"mean": -0.289, "standard_error": 0.073, "cells": 126, "mean_from_the_stack_with_no_layer": -0.029}, "r2SCAN": {"vacuum_step_hafnia_less_silica_eV": -1.561, "slab_gap_eV": 3.04, "highest_filled_state_shares": {"Si": 0.04, "O": 0.94, "Hf": 0.0, "Nb": 0.01, "Ca": 0.01}, "lowest_empty_state_shares": {"Si": 0.0, "O": 0.33, "Hf": 0.1, "Nb": 0.56, "Ca": 0.0}, "threshold_shift_V": 0.401, "largest_force_left_eV_per_angstrom": 0.052, "dopants": {"Ca": {"effective_coordination_number": 4.7, "oxygen_bond_angstrom": 2.36, "share_of_its_oxygens_on_Si": 0.45, "share_of_its_oxygens_on_Hf": 0.45}, "Nb": {"effective_coordination_number": 5.18, "oxygen_bond_angstrom": 1.949, "share_of_its_oxygens_on_Si": 0.25, "share_of_its_oxygens_on_Hf": 0.61}}, "Si_O_Si_bridges": 40, "oxygens_on_one_Si": 16, "O_O_bonds": 0}, "structure_from_the_learned_potentials": {"cell_angstrom": [10.5, 10.5, 30.0], "elements": "Si Si O O Si O Si O Si Si O O O O O O Si O O Si O O Si O O O O O Si O O O O Si O O Si Si O O Si O Si Si O O Si Si O O O O O O Si O O O O O O O Si O O Si O Si Si O O Si O O O O O O Hf O Hf O O O Hf O O O O O O O Hf O O Hf O O O Hf O Hf Hf Hf Hf O Hf O Hf Hf O Hf O O O O O Hf O O Hf Hf O O Hf Hf O O O O O O O O O Hf Hf O O O Hf O Hf Hf Nb Nb Ca Nb O O O Ca O O O O Nb O O Nb O O O O Nb O O O O", "tags": "0101000011100001110111100100111111100110000111000101011000111001111011102221111221112111112212221111212212212112212121122121211112111222112111121111111111111111111111111", "positions_angstrom": [[4.026, 0.804, 6.359], [7.692, 3.482, 12.298], [7.85, 9.579, 5.513], [7.738, 6.784, 10.164], [6.425, 9.243, 6.27], [7.815, 1.216, 8.726], [9.622, 6.257, 6.188], [5.628, 2.714, 9.006], [4.882, 8.018, 11.342], [2.562, 2.678, 11.072], [0.517, 5.804, 11.893], [0.784, 2.546, 5.668], [5.471, 4.987, 5.719], [0.204, 5.222, 5.487], [9.85, 6.064, 7.806], [5.288, 7.475, 9.859], [6.793, 1.883, 9.879], [1.832, 9.73, 9.478], [6.724, 6.075, 7.78], [6.403, 6.388, 9.362], [10.131, 4.469, 9.841], [3.596, 3.849, 10.5], [10.463, 4.338, 11.437], [9.876, 7.841, 5.841], [8.093, 5.905, 5.678], [3.926, 9.283, 11.009], [2.8, 4.302, 5.607], [1.184, 4.244, 7.68], [6.78, 5.584, 15.476], [6.222, 0.791, 11.012], [1.548, 6.202, 9.464], [2.328, 1.79, 9.738], [4.812, 0.252, 13.337], [4.71, 4.0, 9.299], [5.733, 5.049, 9.938], [3.598, 0.368, 7.892], [8.024, 10.09, 8.636], [0.875, 6.914, 10.78], [6.577, 4.534, 12.604], [4.524, 2.376, 6.203], [1.084, 0.961, 5.971], [5.212, 10.276, 5.886], [9.383, 9.387, 6.082], [8.646, 8.0, 10.732], [9.244, 3.977, 12.392], [1.823, 0.065, 11.936], [1.238, 4.073, 6.068], [2.177, 0.593, 8.681], [4.113, 4.438, 7.86], [4.274, 6.977, 12.46], [6.049, 7.687, 5.872], [1.846, 7.951, 11.47], [2.629, 0.649, 5.49], [8.195, 9.427, 10.093], [6.081, 10.403, 12.405], [6.734, 9.429, 7.872], [9.28, 9.691, 7.688], [1.032, 0.646, 7.559], [7.644, 2.908, 10.76], [1.166, 3.283, 11.562], [5.423, 4.682, 15.316], [10.432, 10.447, 5.389], [4.257, 4.004, 6.302], [7.362, 10.27, 13.528], [2.535, 9.023, 13.865], [10.274, 8.81, 16.642], [10.119, 7.698, 10.17], [0.467, 5.274, 8.7], [2.323, 9.402, 10.972], [8.782, 8.059, 12.335], [0.029, 10.387, 16.51], [6.55, 6.152, 6.185], [5.534, 9.988, 23.799], [8.0, 8.568, 22.456], [2.984, 10.111, 23.912], [9.312, 6.884, 19.931], [1.144, 1.323, 14.101], [6.837, 3.497, 20.438], [8.706, 4.528, 20.295], [0.007, 10.139, 23.955], [9.836, 1.565, 23.602], [5.515, 8.379, 21.668], [0.233, 8.437, 21.853], [1.655, 2.721, 20.226], [9.603, 4.902, 23.469], [0.254, 1.293, 21.938], [2.964, 0.538, 15.536], [4.187, 3.0, 20.204], [3.315, 2.209, 12.428], [10.294, 2.55, 17.802], [3.095, 6.769, 23.84], [8.024, 4.717, 22.285], [5.982, 1.823, 19.739], [0.599, 3.228, 23.749], [8.468, 6.594, 23.93], [6.755, 10.173, 22.229], [5.685, 4.097, 18.174], [7.39, 10.086, 16.144], [5.416, 5.246, 21.885], [2.651, 7.062, 18.111], [5.563, 1.512, 21.993], [4.921, 8.633, 19.68], [4.239, 8.451, 23.35], [1.929, 3.224, 22.223], [7.807, 6.82, 18.415], [2.752, 8.478, 21.936], [1.64, 10.174, 22.306], [2.848, 3.124, 16.041], [4.291, 1.265, 23.603], [0.112, 1.496, 19.568], [1.623, 7.079, 19.96], [9.661, 8.244, 23.507], [0.408, 6.654, 23.811], [6.879, 10.474, 20.224], [2.829, 5.016, 21.995], [0.536, 3.499, 15.444], [5.816, 1.955, 24.611], [5.133, 4.836, 19.896], [9.536, 10.239, 19.424], [8.686, 3.174, 24.311], [6.965, 6.543, 22.412], [4.754, 3.262, 16.684], [8.074, 1.084, 22.881], [1.897, 1.224, 18.125], [4.358, 5.152, 23.504], [8.098, 8.373, 14.109], [9.333, 2.747, 20.361], [4.294, 0.035, 20.129], [4.263, 6.666, 19.526], [3.515, 3.229, 23.673], [4.476, 1.619, 18.138], [6.724, 6.386, 16.885], [5.79, 1.84, 15.697], [5.587, 6.981, 23.786], [2.769, 1.36, 22.081], [1.722, 6.678, 22.242], [1.21, 1.539, 16.117], [6.587, 8.554, 18.601], [6.047, 4.507, 24.291], [3.038, 5.117, 17.518], [7.844, 10.179, 18.272], [0.095, 4.984, 21.74], [0.073, 8.352, 19.663], [6.876, 3.022, 23.371], [3.35, 7.464, 14.316], [3.054, 1.406, 19.578], [4.771, 10.07, 16.347], [2.743, 0.58, 13.571], [6.934, 6.117, 20.145], [7.093, 6.75, 14.388], [0.905, 8.233, 17.728], [4.483, 4.56, 12.829], [2.742, 5.39, 14.206], [8.109, 4.618, 15.613], [7.5, 2.256, 13.384], [0.276, 5.451, 16.78], [1.964, 4.91, 15.884], [6.144, 8.793, 12.032], [3.757, 8.722, 18.042], [7.44, 1.289, 15.02], [8.839, 2.112, 15.785], [2.372, 7.001, 16.002], [9.025, 8.409, 17.722], [1.555, 10.391, 20.231], [9.543, 3.942, 16.665], [9.74, 8.213, 15.24], [8.67, 4.85, 18.293], [4.766, 8.093, 15.161], [7.246, 1.518, 18.223]]}, "structure_after_r2SCAN": {"cell_angstrom": [10.5, 10.5, 30.0], "elements": "Si Si O O Si O Si O Si Si O O O O O O Si O O Si O O Si O O O O O Si O O O O Si O O Si Si O O Si O Si Si O O Si Si O O O O O O Si O O O O O O O Si O O Si O Si Si O O Si O O O O O O Hf O Hf O O O Hf O O O O O O O Hf O O Hf O O O Hf O Hf Hf Hf Hf O Hf O Hf Hf O Hf O O O O O Hf O O Hf Hf O O Hf Hf O O O O O O O O O Hf Hf O O O Hf O Hf Hf Nb Nb Ca Nb O O O Ca O O O O Nb O O Nb O O O O Nb O O O O", "tags": "0101000011100001110111100100111111100110000111000101011000111001111011102221111221112111112212221111212212212112212121122121211112111222112111121111111111111111111111111", "positions_angstrom": [[4.026, 0.804, 6.359], [7.783, 3.691, 12.155], [7.85, 9.579, 5.513], [7.831, 6.811, 10.149], [6.425, 9.243, 6.27], [7.815, 1.216, 8.726], [9.622, 6.257, 6.188], [5.628, 2.714, 9.006], [5.044, 8.229, 11.245], [2.641, 2.734, 10.996], [0.606, 5.873, 11.859], [0.784, 2.546, 5.668], [5.471, 4.987, 5.719], [0.204, 5.222, 5.487], [9.85, 6.064, 7.806], [5.432, 7.62, 9.792], [6.857, 1.976, 9.843], [1.847, 9.741, 9.487], [6.724, 6.075, 7.78], [6.476, 6.445, 9.352], [10.181, 4.473, 9.863], [3.623, 3.936, 10.436], [10.581, 4.391, 11.44], [9.876, 7.841, 5.841], [8.093, 5.905, 5.678], [4.002, 9.434, 10.959], [2.8, 4.302, 5.607], [1.184, 4.244, 7.68], [7.04, 5.967, 15.332], [6.299, 0.95, 11.001], [1.59, 6.201, 9.425], [2.338, 1.833, 9.693], [5.045, 0.416, 13.418], [4.758, 4.04, 9.268], [5.725, 5.137, 9.932], [3.598, 0.368, 7.892], [8.024, 10.09, 8.636], [0.974, 6.969, 10.731], [6.788, 4.857, 12.462], [4.524, 2.376, 6.203], [1.084, 0.961, 5.971], [5.212, 10.276, 5.886], [9.383, 9.387, 6.082], [8.757, 8.039, 10.681], [9.361, 4.006, 12.375], [1.874, 0.146, 11.909], [1.238, 4.073, 6.068], [2.177, 0.593, 8.681], [4.113, 4.438, 7.86], [4.47, 7.157, 12.337], [6.049, 7.687, 5.872], [1.961, 7.988, 11.445], [2.629, 0.649, 5.49], [8.237, 9.451, 10.084], [6.254, 10.592, 12.393], [6.734, 9.429, 7.872], [9.28, 9.691, 7.688], [1.032, 0.646, 7.559], [7.696, 3.092, 10.626], [1.291, 3.35, 11.582], [5.687, 5.077, 15.158], [10.432, 10.447, 5.389], [4.257, 4.004, 6.302], [7.625, 10.52, 13.378], [2.782, 9.244, 13.787], [10.643, 9.21, 16.458], [10.223, 7.746, 10.097], [0.467, 5.274, 8.7], [2.388, 9.467, 10.973], [8.981, 8.198, 12.262], [0.265, 10.805, 16.384], [6.55, 6.152, 6.185], [5.95, 10.505, 23.537], [8.416, 9.086, 22.194], [3.4, 10.628, 23.65], [9.702, 7.292, 19.715], [1.344, 1.597, 13.964], [7.242, 3.987, 20.224], [9.112, 5.02, 20.052], [0.423, 10.656, 23.693], [10.252, 2.082, 23.34], [5.932, 8.882, 21.407], [0.637, 8.938, 21.586], [2.036, 3.22, 19.98], [10.019, 5.419, 23.207], [0.661, 1.802, 21.676], [3.163, 0.834, 15.418], [4.571, 3.482, 19.998], [3.511, 2.237, 12.268], [10.546, 2.914, 17.554], [3.512, 7.286, 23.578], [8.44, 5.234, 22.023], [6.391, 2.341, 19.457], [1.015, 3.745, 23.487], [8.885, 7.112, 23.668], [7.172, 10.69, 21.967], [6.072, 4.402, 17.992], [7.737, 10.402, 15.934], [5.837, 5.74, 21.631], [3.04, 7.455, 17.92], [5.98, 2.03, 21.731], [5.285, 9.113, 19.429], [4.655, 8.968, 23.088], [2.345, 3.741, 21.961], [8.158, 7.268, 18.186], [3.168, 8.995, 21.674], [2.056, 10.692, 22.044], [3.136, 3.458, 15.87], [4.707, 1.782, 23.341], [0.499, 1.956, 19.362], [2.013, 7.547, 19.742], [10.077, 8.761, 23.245], [0.825, 7.171, 23.549], [7.295, 11.001, 19.966], [3.245, 5.533, 21.733], [0.828, 3.881, 15.234], [6.232, 2.472, 24.349], [5.524, 5.297, 19.658], [9.934, 10.678, 19.229], [9.102, 3.691, 24.049], [7.381, 7.06, 22.15], [5.049, 3.647, 16.502], [8.491, 1.602, 22.619], [2.218, 1.721, 17.938], [4.774, 5.669, 23.242], [8.433, 8.71, 14.023], [9.737, 3.242, 20.125], [4.686, 0.503, 19.91], [4.654, 7.123, 19.295], [3.931, 3.746, 23.411], [4.815, 2.062, 17.941], [6.985, 6.766, 16.748], [6.072, 2.191, 15.565], [6.003, 7.498, 23.524], [3.185, 1.877, 21.819], [2.138, 7.196, 21.98], [1.474, 1.937, 15.944], [6.975, 9.025, 18.398], [6.463, 5.024, 24.029], [3.408, 5.464, 17.369], [8.248, 10.637, 18.058], [0.528, 5.487, 21.496], [0.428, 8.785, 19.43], [7.292, 3.539, 23.109], [3.637, 7.682, 14.169], [3.436, 1.881, 19.362], [5.07, 10.364, 15.982], [2.904, 0.748, 13.474], [7.319, 6.593, 19.899], [7.386, 7.128, 14.268], [1.306, 8.67, 17.512], [4.677, 4.822, 12.583], [3.006, 5.657, 14.048], [8.368, 5.002, 15.43], [7.456, 2.461, 13.185], [0.592, 5.812, 16.61], [2.266, 5.241, 15.749], [6.274, 9.004, 11.967], [4.127, 9.131, 17.793], [7.698, 1.611, 14.852], [9.128, 2.505, 15.462], [2.665, 7.288, 15.851], [9.414, 8.812, 17.547], [1.972, 10.895, 20.001], [9.823, 4.324, 16.44], [10.139, 8.571, 15.07], [9.006, 5.293, 18.049], [5.071, 8.29, 14.988], [7.64, 1.965, 17.927]]}, "run_times": ["melt and quench of 2 cells with the learned potential PET-MAD, 64 runs (169 atoms): 3,051 to 6,367 s each on 4 vCPUs (AMD EPYC).", "r²SCAN relaxation, 128 runs (169 atoms): 98 to 828 s each on 16 vCPUs (AMD EPYC, Intel Xeon).", "HSE06 single point, 3 runs (169 atoms): 492 to 898 s each on 16 vCPUs (AMD EPYC, Intel Xeon)."]}